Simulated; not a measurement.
{"formula": "LaAl", "space_group": "Cmcm", "property": "relaxed structure and ground state", "method": {"name": "vdW-DF3-opt2", "program": "VASP 6.6.1", "in_general": "The crystal is relaxed with density functional theory in VASP, a plane-wave PAW code, using vdW-DF3-opt2, a nonlocal van der Waals functional, with spin. DFT starts from a learned potential's guess (PET-MAD or PET-OMat) where that lies near the starting structure, and from the starting structure too where the guess goes far. A few collinear magnetic orders are tried wherever a moment survives, and the relaxation keeps the starting symmetry unless such an order lowers it. All this is at 0 K, for perfectly ordered crystals, without zero-point energy, spin–orbit coupling or a Hubbard U. VASP gives the energies, forces and stresses, and our own optimiser moves the atoms and the cell, with the stress corrected for the finite cutoff."}, "structure": {"cell": {"a": 9.411, "b": 7.716, "c": 5.707}, "sites": [["La", "8g", 0.1786, 0.3351, 0.25], ["Al", "4a", 0, 0, 0], ["Al", "4c", 0, 0.6942, 0.25]], "relaxed_in": "vdW-DF3-opt2", "starting_structure": "a calculated one from the Materials Project", "before_relaxation": {"space_group": "Cmcm", "cell": {"a": 9.471, "b": 7.795, "c": 5.742}, "sites": [["La", "8g", 0.1774, 0.3357, 0.25], ["Al", "4a", 0, 0, 0], ["Al", "4c", 0, 0.6983, 0.25]]}}, "values": {"volume_Å3_per_atom": 25.9, "density_g_per_cm3": 5.32, "formation_energy_eV_per_atom": -0.428, "band_gap_eV": 0.0, "magnetic_order": "none"}, "notes_on_the_results": {"notes": ["Relaxed LaAl: space group Cmcm, 8 atoms in the primitive cell, 25.90 Å³ per atom, 5.32 g/cm³", "Neighbours: La has 8 Al at 3.21 to 3.58 Å and 5 La (1 at 3.36, 2 at 3.42 and 2 at 3.82 Å). Al1 has 4 Al (2 at 2.76 and 2 at 2.85 Å) and 8 La (4 at 3.40 and 4 at 3.58 Å) [icosahedron]. Al2 has 2 Al at 2.76 Å (62° apart) and 8 La (2 at 3.21, 2 at 3.24 and 4 at 3.32 Å).", "Formation energy: −0.428 eV per atom, from double hcp La (space group P6_3/mmc) and fcc Al (space group Fm-3m).", "Magnetism: no moments. No lower state came from starting with parallel spins.", "Band gap (vdW-DF3-opt2): none, so it is a metal. The density of states at the Fermi level, averaged over about 0.1 eV, is 0.42 per eV per atom."]}, "run_times": {"this_calculation": ["VASP, vdW-DF3-opt2 single point, 4 runs (8 atoms): from 35 s (24 k-points, spin-polarised, light settings) to 98 s (120 k-points, spin-polarised, light settings) on 16 vCPUs, summing to 4.0 min.", "The learned potential PET-OMat, finite-difference Hessian to precondition DFT's relaxation, 2 runs (8 atoms): 9 to 10 s each on 4 vCPUs (AMD EPYC).", "VASP, vdW-DF3-opt2 relaxation, 2 runs (8 atoms): 3.3 min (96 k-points, 5 steps) and 4.3 min (240 k-points, 4 steps) on 16 vCPUs (AMD EPYC).", "VASP, vdW-DF3-opt2 single point with band energies (8 atoms, 200 k-points, bands at 118 k-points): 2.9 min on 16 vCPUs (AMD EPYC).", "Together these used 3.9 vCPU-hours."]}}